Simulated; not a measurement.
{"formula": "NaBaEuSi3O9", "space_group": "P2_12_12_1", "property": "magnetic ground state among collinear orders", "method": {"name": "r²SCAN", "program": "dft", "known_error": "On compounds whose moments are Eu's in our tests, it told rightly whether a magnet has a net moment or is an antiferromagnet in 40 of 65, gave a net moment to 25 of the 51 antiferromagnets, and gave moments to all 6 that have no magnetic order. Its competing phases and elements may have used any of our builds. Put on one zero, their energies agreed within 0.13 meV per atom in nine of ten, but about one magnetic run in fifty ended in another state."}, "notes": ["The moments are spins alone, and a site's is that within a sphere whose radius is about 0.4 of its atom's shortest bond.", "r²SCAN puts Eu's filled 4f levels too high, which narrows the gap of a compound of divalent Eu or closes it, and its volume can be 5% too small. It also binds trivalent Eu too weakly, by about 0.6 eV for each Eu atom beyond its usual error, in our test against measurement.", "Beside the open 4f shell of trivalent Ce, Eu or Yb, the gap in r²SCAN usually opens at the 4f levels, and was 4 to 8 times too narrow in our tests on five oxides."], "caution": "Some of these results are doubtful; see the notes after them.", "values": {"magnetic_order": "ferromagnetic", "kind_of_order_is_decided_in_this_method": false, "net_moment_μB_per_formula_unit": 6.0, "magnetisation_T": 0.34, "site_moments_μB": {"Eu": 5.93}, "list_of_orders": [{"order": "parallel spins", "energy_meV_per_magnetic_atom": 0}, {"order": "spins opposed in none of the Eu–Eu pairs at 5.66 Å, none at 6.48 Å, all at 6.51 Å and all at 6.75 Å", "energy_meV_per_magnetic_atom": 0.0}, {"order": "spins opposed in none of the Eu–Eu pairs at 5.66 Å, half at 6.48 Å, half at 6.51 Å and none at 6.75 Å", "energy_meV_per_magnetic_atom": 0.1}, {"order": "spins opposed in none of the Eu–Eu pairs at 5.66 Å, half at 6.48 Å, half at 6.51 Å and half at 6.75 Å", "energy_meV_per_magnetic_atom": 0.1}, {"order": "spins opposed in all of the Eu–Eu pairs at 5.66 Å, none at 6.48 Å, half at 6.51 Å and half at 6.75 Å", "energy_meV_per_magnetic_atom": 0.3}]}, "structure": {"cell": {"a": 5.662, "b": 11.47, "c": 12.515}, "sites": [["Na", "4a", 0.0684, 0.2146, 0.1072], ["Ba", "4a", 0.1028, 0.8832, 0.0811], ["Eu", "4a", 0.1147, 0.5301, 0.1388], ["Si", "4a", 0.0963, 0.1506, 0.8588], ["Si", "4a", 0.1025, 0.8022, 0.812], ["Si", "4a", 0.1018, 0.412, 0.8776], ["O", "4a", 0.0129, 0.5039, 0.964], ["O", "4a", 0.0347, 0.5571, 0.5679], ["O", "4a", 0.0878, 0.6786, 0.7424], ["O", "4a", 0.1051, 0.9024, 0.7158], ["O", "4a", 0.1099, 0.2768, 0.9275], ["O", "4a", 0.1285, 0.3126, 0.6143], ["O", "4a", 0.1399, 0.8771, 0.3184], ["O", "4a", 0.1488, 0.5609, 0.3216], ["O", "4a", 0.156, 0.1859, 0.377]], "relaxed_in": "r²SCAN", "starting_structure": "a measured one from the Crystallography Open Database"}, "ground_state": {"method": "r²SCAN", "program": "dft", "energy_above_hull_meV_per_atom": 0}, "notes_on_the_results": {"notes": ["By their coarse meshes of k-points, the list's energies can be several meV off.", "The lowest orders that were compared lie within 1 meV per magnetic atom of each other, so in this method the crystal would order only below about 10 K, if at all, unless other pairs of spins couple more strongly.", "Its Eu has a moment of about 6 μB, which marks it as trivalent, or nearly so. The real trivalent ion has no moment in its ground state, since its orbital moment, which is left out here, cancels its spin. r²SCAN also puts its one empty majority-spin 4f level at or just above the Fermi level, which closes any real gap or makes it far too narrow.", "The magnetic order is undecided, since the lowest states are too close to rank with confidence. One of them has opposed spins and no net moment, and the values are for another.", "This is the lowest state found from 12 collinear starts. The list's distances and energies, per Eu, are from rougher runs with fewer k-points, on the structure relaxed from parallel spins. With the full k-points, and relaxed only where that promised a gain, the best other state lies within 0.1 meV per Eu of it. The list leaves out further states, from +0.1 up."]}}